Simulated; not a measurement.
{"material": "amorphous Bi₃₅Al₁₉Te₄₆ oxide", "nominal_atomic_percent": {"Al": 6.96, "Bi": 12.82, "O": 63.37, "Te": 16.85}, "how_its_cells_were_made": "The learned potential PET-MAD-S 1.6 cooled 6 melts of about 101 atoms (starting temperature 3200 to 3900 K) at 71 to 85 K/ps, with its pressure corrected to DFT's, to 45% of their starting temperature, and then to 300 K in a few ps. VASP, in r²SCAN+rVV10 without spin, then relaxed each glass's atoms and volume at 0 K. Springs kept the hot anions from pairing. So fast a quench leaves more disorder than a real glass has, and the composition may really crystallise or unmix.", "cell": "Number 4 of 6. One cell's values scatter about the glass's.", "atoms_in_the_cell": {"Al": 7, "Bi": 13, "O": 64, "Te": 17}, "structure": {"method": "A learned potential's quench, last relaxed in r²SCAN+rVV10 by our DFT code.", "cubic_cell_side_angstrom": 11.765, "positions_angstrom": {"Al": [[10.36, 6.08, 6.38], [11.07, 6.27, 3.42], [7.43, 10.14, 6.29], [6.94, 7.12, 11.61], [5.79, 9.18, 3.89], [6.3, 10.34, 0.96], [9.38, 2.17, 9.73]], "Bi": [[4.26, 8.99, 8.0], [9.51, 7.79, 8.93], [1.93, 4.74, 4.88], [1.46, 0.24, 7.12], [1.15, 7.07, 8.31], [11.45, 10.79, 1.56], [8.71, 1.97, 6.39], [4.58, 1.78, 0.96], [3.32, 3.41, 9.1], [3.01, 9.97, 0.11], [4.68, 0.02, 5.82], [9.2, 4.84, 0.01], [2.34, 9.15, 5.15]], "O": [[11.09, 5.0, 7.68], [7.12, 8.86, 5.02], [5.98, 10.68, 7.21], [5.61, 3.18, 9.59], [9.15, 6.88, 5.13], [3.68, 1.39, 10.51], [3.08, 10.52, 6.9], [4.01, 0.85, 2.84], [9.83, 3.65, 5.51], [10.42, 7.81, 2.83], [5.74, 7.37, 10.21], [11.43, 1.32, 1.59], [2.96, 2.73, 4.6], [7.62, 11.47, 0.48], [2.55, 2.47, 1.26], [3.99, 5.58, 8.93], [7.22, 3.33, 7.33], [8.54, 0.65, 9.79], [3.53, 9.14, 2.12], [1.61, 6.12, 11.57], [0.86, 8.71, 0.83], [7.63, 3.83, 1.06], [8.32, 3.59, 9.97], [11.64, 6.0, 5.07], [8.11, 6.21, 10.6], [7.99, 2.14, 4.23], [10.48, 11.43, 11.46], [9.08, 10.82, 6.37], [3.08, 7.99, 9.7], [6.36, 10.31, 2.71], [5.48, 7.56, 3.19], [11.56, 7.57, 10.14], [10.73, 0.99, 5.32], [0.66, 6.23, 2.24], [0.19, 10.53, 6.31], [9.09, 11.4, 3.3], [7.89, 8.59, 7.32], [4.14, 1.14, 7.89], [10.94, 7.53, 7.35], [9.65, 9.21, 0.74], [1.19, 9.23, 8.37], [3.26, 4.12, 11.17], [0.44, 3.41, 4.01], [5.86, 5.96, 0.75], [8.32, 6.7, 1.3], [10.15, 2.39, 8.18], [2.34, 0.03, 4.84], [1.87, 4.32, 6.93], [10.34, 2.53, 11.13], [10.28, 9.94, 9.1], [2.74, 7.83, 6.75], [3.95, 10.58, 9.51], [4.83, 11.13, 0.39], [4.45, 9.72, 4.89], [0.92, 3.29, 9.27], [6.9, 11.55, 5.03], [2.9, 7.21, 4.06], [0.46, 3.8, 0.55], [8.71, 6.08, 7.43], [1.62, 11.37, 0.82], [6.87, 8.76, 0.48], [10.01, 4.89, 2.97], [5.01, 3.77, 2.17], [0.64, 0.02, 9.1]], "Te": [[0.3, 1.93, 11.71], [10.48, 10.91, 5.12], [10.35, 3.17, 3.72], [4.93, 0.44, 9.45], [0.07, 7.06, 0.47], [2.22, 4.44, 0.95], [0.14, 3.33, 7.56], [2.29, 1.37, 3.48], [6.9, 4.33, 8.87], [8.74, 10.85, 10.84], [8.73, 8.36, 2.15], [4.06, 6.58, 10.51], [7.59, 7.08, 6.15], [6.5, 4.87, 2.17], [0.28, 10.05, 9.78], [7.44, 0.52, 3.33], [3.77, 7.31, 2.44]]}}, "density": {"method": "The volume that VASP's r²SCAN+rVV10 gave after the learned potential's quench.", "known_error": "It was 4% from the measured density (root mean square) in 45 oxide glasses and dense films.", "g_per_cm3": 6.22}, "thermal_conductivity": {"method": "Calculated by the harmonic theory of Allen and Feldman, in r²SCAN+rVV10 without spin, by our plane-wave PAW DFT code. That relaxed the cell's atoms again at its volume, to 0.003 eV/Å, and found its force constants by perturbation theory, at 500 eV and Γ. They were interpolated to 4×4×4 wavevectors, with the long-ranged forces of the Born charges. A mode's diffusivity sums its couplings to the others by the heat flux, and we gave that sum's delta function a Gaussian's standard deviation of 0.94 meV, which is four spacings of the lower half of the modes. The modes have Bose–Einstein statistics, and the structure is frozen at every temperature. Anharmonicity, the long free paths of sound waves, any electrons' heat and a film's interfaces are left out.", "known_error": "It usually reads low, and it failed its check on films. For about 55 bulk oxide glasses at room temperature, it gave a median 0.8 of the measured value, and 0.65 to 1.1 for eight in ten. About a quarter of those were measured as diffusivities, which we multiplied by our own heat capacities. For 19 oxide and nitride films the median was 0.8 too, but that range was 0.5 to 1.6, and it predicted the changes between one laboratory's films no better than assuming none. In–Zn and In–Ga–Zn oxides read 0.45 to 0.75, and no oxide of Hf or Zr could be checked. Other temperatures are nearly unchecked, and the cold values can be much lower still, as Si₃N₄'s was at 100 K.", "at_300_k_w_per_m_k": 0.454, "along_x_y_and_z_at_300_k_w_per_m_k": [0.45, 0.472, 0.439], "by_temperature_w_per_m_k": {"100 K": 0.249, "150 K": 0.329, "200 K": 0.385, "250 K": 0.425, "300 K": 0.454, "400 K": 0.489, "500 K": 0.509, "600 K": 0.521}}, "dielectric_response": {"method": "Perturbation theory in r²SCAN+rVV10 by our DFT code, on a shifted 2×2×2 mesh, with the ions' part from the harmonic modes at Γ. One soft mode can dominate that part in a cell.", "known_error": "These weren't themselves checked against measurements. In 356 oxide cells both constants were a median 2% above those of a method in VASP, whose static constant erred by about 25% against measured oxides. That one was 1.6 to 1.8 times too high for five of nine films with much La or Zr, and only 0.4 to 0.6 of the four highest measured constants, those of Nb₂O₅, SrTa₂O₆, LaLuO₃ and a bismuth borate.", "electronic_dielectric_constant": 4.28, "static_dielectric_constant": 16.6, "mean_born_charges_e": {"Al": 3.05, "Bi": 4.12, "O": -2.17, "Te": 3.76}}, "run_times": ["r²SCAN+rVV10 relaxation, perturbation theory with a field and Allen–Feldman sums in our DFT code (101 atoms): 774 s on 16 vCPUs (AMD EPYC)."]}